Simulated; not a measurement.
{"formula": "Au3Sn2Sb2", "space_group": "C2/m", "property": "Mössbauer parameters", "of": {"nucleus": "197Au"}, "method": {"name": "r²SCAN+rVV10", "program": "dft", "known_error": "Those of linear gold(I) were 11 to 38% too small, and those of square-planar gold(III) up to 1.9 mm/s off, most of all where the measured one is near zero."}, "notes": ["Spin–orbit coupling is left out, which can move the gradients at and beside Au, Sn and Sb. In our tests it moved some heavy elements' by next to nothing, and Bi's in Bi₂Se₃ by over half.", "Where the asymmetry is near 1, the signs and Vzz's axis say little.", "The line was fitted to shifts from −1.47 to +2.45 mm/s, so one outside that range may be further off."], "caution": "Some of these results are doubtful; see the notes after them.", "structure": {"cell": {"a": 13.652, "b": 4.3, "c": 5.859, "beta": 94.41}, "sites": [["Au", "2a", 0, 0, 0], ["Au", "4i", 0.1841, 0, 0.7371], ["Sn", "4i", 0.1906, 0, 0.2523], ["Sb", "4i", 0.4504, 0, 0.2782]], "relaxed_in": "r²SCAN+rVV10", "starting_structure": "a calculated one from the Alexandria database"}, "values": {"sites": {"Au1": {"isomer_shift_mm_per_s": null, "quadrupole_splitting_mm_per_s": 0.73, "Vzz_1e21_V_per_m2": 6.45, "asymmetry": 0.63, "Vzz_axis": "at 80° to its shortest bond (to Sb)"}, "Au2": {"isomer_shift_mm_per_s": null, "quadrupole_splitting_mm_per_s": 1.19, "Vzz_1e21_V_per_m2": 10.0, "asymmetry": 0.86, "Vzz_axis": "along c (towards a neighbouring Sn)"}}}, "ground_state": {"method": "r²SCAN+rVV10", "program": "dft", "energy_above_hull_meV_per_atom": 59, "magnetic_order": "none"}, "notes_on_the_results": {"notes": ["The parameters are for atoms at rest. Velocities are for the γ ray of 77.3 keV. The splitting has the sign of eQVzz, for the ground level's tabulated quadrupole moment Q of +547 mb (Stone, IAEA, INDC(NDS)-0833, 2021). A site's number counts its element's sites in the structure's order.", "At Au1 the isomer shift comes out as +2.01 mm/s.", "At Au2 the isomer shift comes out as +3.91 mm/s.", "At Au2, a coarser mesh of k-points changes the quadrupole splitting by 0.09 mm/s.", "By Löwdin's projections in the DFT code, Au1's d orbitals hold 9.61 electrons, and dxy + dx²−y² − (dxz + dyz)/2 − dz² is −0.02, with z along the axis of Vzz; Au2's d orbitals hold 9.60 electrons, and dxy + dx²−y² − (dxz + dyz)/2 − dz² is −0.03, with z along the axis of Vzz. These counts move charge from anions to cations, so they compare only between sites with like neighbours, and to about 0.03 electron. A positive imbalance makes Vzz more positive, but uneven p orbitals, which aren't counted, often outweigh it.", "The isomer shift is against a source in Pt, from the density at the nucleus by a straight line that is fitted to the measured shifts of 12 sites. It misses those by nearly a fifth of their range, so the shift isn't given as a value.", "The remaining notes are on the crystal's structure and ground state.", "Another structure of this formula, one from Alexandria in space group C2/m too but with its atoms arranged differently, lies 29 meV per atom below the crystal."]}, "run_times": {"this_property": ["r²SCAN+rVV10 single point with electric field gradients (7 atoms, 2,520 k-points): 36 s on 16 vCPUs (Intel Xeon).", "r²SCAN+rVV10 single point with electric field gradients on a coarser k-mesh as a check (7 atoms, 1,152 k-points): 77 s on 4 vCPUs (Intel Xeon).", "r²SCAN+rVV10 single point (7 atoms, 540 k-points): 11 s on 16 vCPUs (AMD EPYC).", "Together these used 18 vCPU-minutes."]}}